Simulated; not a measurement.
{"title": "The residual resistivity of TiSi2 (C54) with Ga on sites of Si, 11.9 for each 100 of all its sites, which is 18% of its Si sites", "composition, at.%": {"Ti": 33.3, "Si": 54.8, "Ga": 11.9}, "the perfect crystal": "TiSi2 (C54), Fddd (70)", "series": ["The residual resistivity of TiSi2 (C54) with Ga on sites of Si", "The residual resistivity of TiSi2 (C54) with defects, about 12 for each 100 of all the crystal's sites", "The residual resistivity of silicides with Ga on sites of Si, about 12 for each 100 of all the crystal's sites"], "method": "The Kubo–Greenwood formula, summed by our own script on the levels and velocities of plane-wave PAW DFT in VASP 6.6.1, in r²SCAN, PBEsol and LDA, all on structures that PBEsol relaxed at 400 eV on 2×2×2 k-points. Each method has one self-consistent run on each cell, on 8 other inequivalent k-points, at 400 eV, with a Gaussian smearing of 0.1 eV and the PBE PAW datasets Si, Ti_pv and Ga. The runs have no spin, and no moments were tried. A periodic cell conducts perfectly by itself, so each one's conductivity, as a mean over directions, was summed with an added scattering rate η of 0.1 to 0.5 eV (a Lorentzian's half width), and fitted to 1/(ρ + aη) + cη. The result is the cells' mean ρ, and the extrapolation is our own. The atoms are at rest, so it leaves out phonons, as well as grain boundaries, surfaces, spin–orbit coupling and localisation beyond the cell.", "structures found by": "Three supercells of different shapes each had 70 Ti and 140 Si sites. In each, 25 random Si atoms were replaced by Ga. Each cell was shaken and relaxed on the learned potential PET-MAD, and PBEsol then relaxed its atoms and its cell. The disorder is frozen in, and wasn't annealed. We didn't calculate whether the crystal would hold so much, or would hold it in this form, so a real film may instead have other defects, clusters or a second phase.", "our tests": "We compared about 680 of our results with about 3 defects for each 100 sites, in PBEsol, with the dilute limit by another method and program, which they needn't match exactly. In hosts with ample carriers, about 530 defects with no spin gave a median of 0.99 times that limit, with four fifths between 0.78 and 1.22 times, and all between 0.3 and 2.5. Another 70 weak scatterers, whose limit is under 5 µΩ·cm, gave 0.8 to 2.3 times, and 34 that were run with spin 0.2 to 1.9. In semimetals and other hosts with few carriers, 46 gave 0.1 to 3.3 times. That leaves out the cases that we call unresolved and ten whose guests lay in another place, and no larger amount was compared. The functionals share these errors, so their spread is no bound on them.", "lab check": "This method narrowly passed its lab check on crystals. r²SCAN (or PBEsol, for three with moments) was off by a factor of 1.32 on average, where our limit for passing is 1.35, against the measured residual resistivities of 21 crystals with 2 to 26% of vacancies or solutes. It gave 0.6 to 1.3 times the measured value, but 3.5 times for one nitride whose perfect crystal is unstable. It put in the right order all ten pairs that differ only in amount, and whose measured values differ by over 20%. None had interstitials or exchanged atoms, and none was of NiAl, TiN, Ru, Mo, Rh or Ir.", "results": {"r²SCAN": {"the residual resistivity, in µΩ·cm": 23.6, "the same from each cell alone, µΩ·cm": [18.8, 28.1, 23.8], "the same from η of 0.2 to 0.6 eV, µΩ·cm": 26.1, "the same for the perfect crystal, which should give zero, µΩ·cm": 1.1, "states at the Fermi level, per eV and atom": 0.45, "the perfect crystal's states there": 0.36}, "PBEsol": {"the residual resistivity, in µΩ·cm": 23.4, "the same from each cell alone, µΩ·cm": [18.8, 27.9, 23.5], "the same from η of 0.2 to 0.6 eV, µΩ·cm": 26.2, "the same for the perfect crystal, which should give zero, µΩ·cm": 1.4, "states at the Fermi level, per eV and atom": 0.49, "the perfect crystal's states there": 0.39}, "LDA": {"the residual resistivity, in µΩ·cm": 23.5, "the same from each cell alone, µΩ·cm": [18.9, 28.1, 23.5], "the same from η of 0.2 to 0.6 eV, µΩ·cm": 26.4, "the same for the perfect crystal, which should give zero, µΩ·cm": 1.4, "states at the Fermi level, per eV and atom": 0.5, "the perfect crystal's states there": 0.4}}, "the methods' range, as % of their mean": 1, "the resistivity over the number of defects for each 100 of all the sites, µΩ·cm": {"r²SCAN": 2.0, "PBEsol": 2.0, "LDA": 2.0}, "each element's rough share of the states at the Fermi level within the atoms' spheres, in r²SCAN, %": {"Ti": 78, "Si": 13, "Ga": 9}, "the relaxed cells, in PBEsol": {"density, g/cm³": 4.63, "the perfect crystal's density, g/cm³": 4.18, "swelling over the perfect crystal with as many sites, % by volume (unsure by 0.5 points or more)": 3.2, "the largest principal strain of any cell against the perfect crystal, at equal volumes, % (unsure by up to 2 points)": 0.2, "rms move of the atoms from their sites, Å": 0.05, "shortest and typical distance from an atom of the first element to the nearest of the second, Å": {"Ga–Ga": [2.59, 2.83], "Ga–Ti": [2.54, 2.59], "Ga–Si": [2.53, 2.58], "Ti–Ti": [3.05, 3.15], "Ti–Si": [2.49, 2.53], "Si–Si": [2.48, 2.53]}}, "the first cell": {"vectors, Å": [[-4.807, -12.376, 4.287], [4.818, 4.134, 12.899], [-12.03, 8.26, 4.297]], "atoms, Å": [["Si", -15.63, -3.43, 10.7], ["Si", -3.59, -8.95, 6.45], ["Si", -14.44, -2.79, 12.88], ["Si", -2.41, -5.53, 8.62], ["Si", -3.64, -3.41, 6.45], ["Si", -3.61, -0.7, 6.43], ["Si", -2.44, -2.79, 8.56], ["Si", -2.39, 2.73, 8.6], ["Si", -1.18, 3.45, 6.49], ["Si", 0.03, 1.34, 8.62], ["Si", -4.79, -5.52, 12.88], ["Si", -3.61, -4.78, 10.77], ["Si", -2.38, -6.89, 12.95], ["Si", -2.42, -1.36, 12.85], ["Si", -1.21, -0.68, 10.72], ["Si", 0.03, -2.72, 12.94], ["Si", 0.01, 2.8, 12.9], ["Si", 1.23, 0.7, 10.75], ["Si", 1.22, 3.43, 10.77], ["Si", 2.42, 1.37, 12.91], ["Si", -2.37, -5.48, 17.17], ["Si", -1.19, -7.53, 15.08], ["Si", -1.18, -4.81, 15.06], ["Si", -4.8, -11.0, 4.29], ["Si", -4.84, -5.49, 4.32], ["Si", 1.24, -3.41, 15.03], ["Si", -2.42, -6.86, 4.25], ["Si", -2.4, -1.32, 4.29], ["Si", -1.22, -3.41, 2.16], ["Si", -1.23, -0.7, 2.15], ["Si", -12.05, 5.53, 8.59], ["Si", -4.81, -9.6, 8.61], ["Si", -6.03, 0.67, 6.42], ["Si", -4.86, 1.37, 8.55], ["Si", -3.63, 4.82, 6.48], ["Si", -2.41, 5.49, 8.6], ["Si", -7.19, -1.31, 12.9], ["Si", -6.04, -3.42, 10.71], ["Si", -5.99, -0.69, 10.75], ["Si", -4.78, 2.78, 12.92], ["Si", -3.57, 3.45, 10.76], ["Si", -2.38, 1.37, 12.91], ["Si", -2.41, 6.89, 12.92], ["Si", -1.19, 4.86, 10.75], ["Si", -6.0, -4.83, 15.03], ["Si", 0.02, 5.51, 12.91], ["Si", -4.82, -1.33, 17.17], ["Si", -3.59, -3.42, 15.07], ["Si", -3.63, -0.72, 15.02], ["Si", -2.41, -2.79, 17.21], ["Si", -1.21, 0.73, 15.05], ["Si", -1.19, 3.45, 15.01], ["Si", -4.83, -2.77, 4.29], ["Si", -4.79, 2.77, 4.3], ["Si", -3.6, 0.71, 2.14], ["Si", -2.42, 1.4, 4.25], ["Si", -7.2, -5.49, 8.55], ["Si", -6.02, -7.54, 6.46], ["Si", -6.02, -4.83, 6.44], ["Si", -4.82, -6.89, 8.57], ["Si", -4.8, -1.34, 8.59], ["Si", -8.37, 4.8, 6.46], ["Si", -8.43, 7.52, 6.42], ["Si", -7.18, 5.49, 8.57], ["Si", -12.03, -1.33, 12.87], ["Si", -10.8, -3.42, 10.72], ["Si", -10.82, -0.7, 10.74], ["Si", -9.6, -2.77, 12.86], ["Si", -9.63, 2.75, 12.88], ["Si", -8.45, 3.47, 10.78], ["Si", -7.22, 1.39, 12.9], ["Si", -7.19, 6.87, 12.86], ["Si", -5.99, 4.85, 10.73], ["Si", -6.03, 7.58, 10.78], ["Si", -4.81, 5.51, 12.88], ["Si", -9.66, -1.34, 17.15], ["Si", -8.42, -3.42, 15.03], ["Si", -8.42, -0.68, 15.05], ["Si", -7.22, -2.78, 17.18], ["Si", -7.17, 2.74, 17.15], ["Si", -5.99, 3.46, 15.05], ["Si", -4.77, 1.38, 17.21], ["Si", -9.62, 2.75, 4.27], ["Si", -3.61, 7.6, 15.05], ["Si", -7.17, 1.43, 4.32], ["Si", -12.04, -5.46, 8.55], ["Si", -10.8, -7.53, 6.41], ["Si", -10.82, -4.83, 6.42], ["Si", -9.6, -6.89, 8.58], ["Si", -9.61, -1.33, 8.6], ["Si", -8.4, -3.39, 6.41], ["Si", -8.44, -0.7, 6.46], ["Si", -7.23, -2.8, 8.6], ["Si", -1.21, -4.83, 6.47], ["Si", -12.03, 1.36, 12.9], ["Si", -0.04, -1.39, 8.59], ["Si", -9.6, 5.54, 12.9], ["Si", 2.41, 2.8, 8.6], ["Si", -8.44, 8.95, 10.7], ["Si", -13.19, -0.7, 15.07], ["Si", 0.01, -5.46, 12.89], ["Si", -10.84, 3.46, 15.02], ["Si", -9.59, 1.38, 17.23], ["Si", -8.43, 4.85, 15.03], ["Si", -7.25, 5.49, 17.19], ["Si", -6.03, 8.96, 15.06], ["Si", -10.79, -0.71, 19.32], ["Si", -14.43, -1.31, 8.63], ["Si", -8.41, 0.71, 19.33], ["Si", -12.02, -2.74, 8.57], ["Si", -12.02, 2.79, 8.63], ["Si", -10.85, 0.71, 6.45], ["Si", -10.81, 3.44, 6.45], ["Si", -9.63, 1.37, 8.56], ["Si", -9.59, 6.88, 8.58], ["Ti", -1.2, -6.2, 10.77], ["Ti", -2.4, -8.29, 8.62], ["Ti", -1.16, 2.1, 10.76], ["Ti", -2.41, -0.02, 8.57], ["Ti", -3.6, -6.17, 15.05], ["Ti", -0.01, 4.11, 8.65], ["Ti", -1.23, -2.06, 15.06], ["Ti", -2.39, -4.14, 12.95], ["Ti", -3.62, -2.01, 2.15], ["Ti", -0.05, 0.04, 12.86], ["Ti", -5.97, -10.32, 6.43], ["Ti", 2.39, 4.15, 12.91], ["Ti", -3.63, -6.17, 6.44], ["Ti", -4.8, -8.24, 4.3], ["Ti", -1.27, -2.11, 6.43], ["Ti", -2.4, -4.1, 4.35], ["Ti", 1.24, 2.09, 6.45], ["Ti", 0.0, 0.01, 4.2], ["Ti", -3.58, 6.19, 10.78], ["Ti", -4.76, 4.08, 8.65], ["Ti", -6.03, -2.1, 15.07], ["Ti", -7.19, -4.11, 12.92], ["Ti", -3.59, 2.03, 15.01], ["Ti", -4.8, 0.06, 12.89], ["Ti", -1.19, 6.22, 15.05], ["Ti", -2.37, 4.14, 12.86], ["Ti", -8.42, -6.13, 6.42], ["Ti", -4.82, -4.11, 17.16], ["Ti", -6.01, -2.06, 6.48], ["Ti", -7.23, -4.18, 4.28], ["Ti", -3.59, 2.07, 6.44], ["Ti", -4.79, 0.02, 4.28], ["Ti", -6.02, -6.18, 10.73], ["Ti", -7.19, -8.23, 8.65], ["Ti", -3.62, -2.07, 10.69], ["Ti", -4.82, -4.13, 8.59], ["Ti", -10.8, -2.1, 14.97], ["Ti", -12.04, -4.1, 12.86], ["Ti", -8.42, 2.12, 15.04], ["Ti", -9.61, -0.02, 12.88], ["Ti", -6.01, 6.2, 15.04], ["Ti", -7.21, 4.14, 12.9], ["Ti", -8.39, -2.03, 19.28], ["Ti", -4.78, 8.26, 12.9], ["Ti", -10.8, -2.07, 6.44], ["Ti", -7.24, -0.02, 17.23], ["Ti", -8.46, 2.04, 6.4], ["Ti", -4.84, 4.16, 17.24], ["Ti", -6.05, 6.22, 6.39], ["Ti", -7.2, 4.15, 4.25], ["Ti", -8.41, -2.04, 10.74], ["Ti", -9.64, -4.11, 8.53], ["Ti", -5.97, 2.11, 10.79], ["Ti", -7.19, -0.07, 8.56], ["Ti", 1.18, -2.06, 10.71], ["Ti", -0.01, -4.14, 8.6], ["Ti", -8.46, 10.39, 15.06], ["Ti", -9.66, 8.27, 12.87], ["Ti", -10.84, 2.08, 19.35], ["Ti", -12.04, 0.06, 17.25], ["Ti", -13.18, 2.12, 6.48], ["Ti", -9.63, 4.1, 17.14], ["Ti", -10.83, 6.18, 6.51], ["Ti", -7.21, 8.22, 17.25], ["Ti", -13.22, -2.11, 10.74], ["Ti", -14.4, -4.04, 8.57], ["Ti", -10.83, 2.05, 10.74], ["Ti", -11.99, 0.02, 8.59], ["Ti", -8.37, 6.19, 10.73], ["Ti", -9.62, 4.15, 8.57], ["Ga", -1.18, 0.69, 6.41], ["Ga", -3.6, -7.54, 10.77], ["Ga", -1.22, -3.43, 10.76], ["Ga", 1.19, -0.65, 15.07], ["Ga", -6.0, 3.44, 6.44], ["Ga", -9.63, -5.52, 12.9], ["Ga", -8.41, -4.8, 10.71], ["Ga", -4.8, -2.74, 12.89], ["Ga", -3.6, 0.71, 10.72], ["Ga", -7.22, -1.36, 4.29], ["Ga", -8.39, -8.9, 6.44], ["Ga", -8.39, 0.73, 10.72], ["Ga", -6.03, 0.7, 15.06], ["Ga", -3.58, 4.8, 15.06], ["Ga", -7.25, 2.71, 8.62], ["Ga", -13.25, 0.68, 10.74], ["Ga", -10.83, 4.82, 10.75], ["Ga", -10.86, 7.57, 10.7], ["Ga", -7.23, 9.64, 12.89], ["Ga", -10.81, 0.69, 15.06], ["Ga", -9.64, 6.87, 17.19], ["Ga", -8.4, 7.62, 15.01], ["Ga", -7.18, 11.01, 17.22], ["Ga", -9.63, 5.53, 4.31], ["Ga", -13.22, -0.67, 6.43]]}, "run_times": ["relaxations with the learned potential PET-MAD, and not DFT, 4 runs (210 atoms): 32 to 37 s each on 4 vCPUs (Intel Xeon).", "PBEsol relaxation, in VASP, 4 runs (210 atoms): 601 to 2,272 s each on 32 vCPUs (AMD EPYC, Intel Xeon).", "r²SCAN single point with optical matrix elements, in VASP, 6 runs (210 atoms): 1,697 to 3,336 s each on 32 vCPUs (AMD EPYC).", "PBEsol single point with optical matrix elements, in VASP, 6 runs (210 atoms): 1,251 to 2,374 s each on 32 vCPUs (AMD EPYC).", "LDA single point with optical matrix elements, in VASP, 6 runs (210 atoms): 875 to 2,112 s each on 32 vCPUs (AMD EPYC, Intel Xeon)."]}